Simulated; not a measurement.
{"formula": "Na2USiO6", "space_group": "I4_1/acd", "property": "band gap", "method": {"name": "HSE06, without phonons or spin–orbit coupling, but for the values that name the coupling", "program": "dft", "known_error": "In our three tests on gaps that end in an empty f level, HSE06 without spin–orbit coupling lay 0 to 1.1 eV above the measured optical gap."}, "notes": ["The change that spin–orbit coupling makes to the gap is from HSE06 made self-consistent with it.", "HSE06's band edges weren't searched for again with the coupling, so its gap with that may really be narrower.", "The remaining notes are on the crystal's structure and ground state.", "A real form can lie above another if it is made at high pressure or temperature. DFT can also misrank two forms, as r²SCAN puts rutile above anatase, and hcp Co above bcc."], "caution": "The crystal's structure or ground state is in some doubt; see the notes after the results.", "values": {"band_gap_eV": 4.06, "gap_type": "direct", "valence_top_at": "Γ", "conduction_bottom_at": "Γ", "least_direct_gap_eV": 4.06, "band_gap_with_spin_orbit_eV": 3.81, "least_direct_gap_with_spin_orbit_eV": 3.81}, "structure": {"origin_choice": 2, "cell": {"a": 12.674, "c": 13.873}, "sites": [["Na", "8a", 0, 0.25, 0.375], ["Na", "8b", 0, 0.25, 0.125], ["Na", "16f", 0.1914, 0.4414, 0.125], ["U", "16c", 0, 0, 0], ["Si", "16e", 0.0894, 0, 0.25], ["O", "32g", 0.017, 0.0286, 0.1564], ["O", "32g", 0.0675, 0.1304, 0.4956], ["O", "32g", 0.1517, 0.0822, 0.9728]], "relaxed_in": "r²SCAN", "starting_structure": "a calculated one from the Materials Project"}, "ground_state": {"method": "r²SCAN", "program": "dft", "energy_above_hull_meV_per_atom": 49, "band_gap_eV": 2.29, "band_gap_with_spin_orbit_eV": 2.05, "magnetic_order": "none"}, "notes_on_the_results": {"notes": ["The remaining notes are on the crystal's structure and ground state.", "Another structure of this formula, one built by analogy with a form of Na₂UGeO₆, in space group P4_2/m, lies 49 meV per atom below the crystal.", "The ground state's band edges weren't searched for again with spin–orbit coupling, so its gap with that may be too wide."]}, "run_times": {"this_property": ["HSE06 single point with band energies (80 atoms, 4 k-points, bands at 2 k-points): 5.6 min on 32 vCPUs (Intel Xeon).", "HSE06 single point (80 atoms, 4 k-points): 3.3 min on 32 vCPUs (Intel Xeon).", "HSE06+SOC single point (80 atoms, 4 k-points): 72 min on 32 vCPUs (Intel Xeon).", "Together these used 43 vCPU-hours."]}}